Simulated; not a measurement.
{"material": "amorphous Al₄₄Y₂₃Hf₁₉Ti₁₄ oxide", "family": "amorphous high-κ oxides", "design": {"base": "Al", "second": "Hf", "second_percent": 19, "third": "Y", "third_percent": 23, "fourth": "Ti", "fourth_percent": 14, "nitrogen": 0}, "nominal_atomic_percent": {"Al": 16.51, "Hf": 7.13, "O": 62.48, "Ti": 5.25, "Y": 8.63}, "method": "One cell of this glass, which learned potentials quenched from the melt and DFT then relaxed. One cell's values scatter about the glass's. Springs kept the hot anions from pairing. So fast a quench leaves more disorder than a real glass has, and the composition may really crystallise or unmix. VASP then calculated the cells in r²SCAN+rVV10 at one k-point, without spin. A learned potential proposes how the ions follow a strain or a field, and directions in which it slides are pinned. That can leave one cell's modulus a fifth too high. The moduli are Voigt's averages, an upper bound. Neighbours are counted within 1.32 times the cation's usual distance to its three nearest anions, and their means are over the cations. The mean bond length averages each kind of bond's median. The formation energy is from the elements' crystals and molecules, with no correction. The electrons' responses are plain r²SCAN's. The spectrum is of independent electrons on a finer mesh, with the empty bands raised by HSE06's shift. Tauc's line is fitted where α is 30,000 to 200,000 per cm, and no gap is given where it ends well below the cells' lowest transitions. The index is at 633 nm, from ε∞ in a finite field, with that spectrum's dispersion.", "check_against_measurements": {"summary": "Against measurements on dense films and bulk glasses of oxides and oxynitrides, this method's mean error, and its root-mean-square error in a change, were: density 1% low and 5% (45 cases); Young's modulus 18% low and 21% (29 cases); index 1% high and 3% (34 cases); dielectric constant κ 3% low and 37% (76 cases); Tauc gap 13% low and 23% (31 cases, and 1 with no value). Over amorphous materials of all sorts, they were 1% high and 2% for 50 bond lengths, and 1% high and 13% for 53 coordination numbers. No formation energy or thermal conductivity was compared.", "properties": {"density": {"bar": "met", "least_change_taken_as_resolved": "12%"}, "Young's modulus": {"bar": "missed, with an error in a change of 21% (23% among films), against a bar of 11% and 64% for predicting no change", "least_change_taken_as_resolved": "26%"}, "refractive index": {"bar": "missed, with an error in a change of 4.1% among films, against a bar of 3.5% and 19% for predicting no change", "least_change_taken_as_resolved": "7%"}, "dielectric constant κ": {"bar": "missed, with an error in a change of 37% (45% among films), against a bar of 15% and 90% for predicting no change", "least_change_taken_as_resolved": "57%"}, "Tauc gap": {"bar": "missed, with an error in a change of 23%, against a bar of 9% and 39% for predicting no change", "least_change_taken_as_resolved": "26%"}, "mean bond length": {"bar": "missed, with an error in a change of 2.7% among films, against a bar of 2% and 22% for predicting no change", "least_change_taken_as_resolved": "4%"}, "mean coordination number": {"bar": "missed, with an error in a change of 13% (15% among films), against a bar of 10% and 69% for predicting no change", "least_change_taken_as_resolved": "17%"}}}, "atoms_in_the_cell": {"Al": 16, "Hf": 7, "O": 62, "Ti": 6, "Y": 8}, "density_g_per_cm3": 5.312, "youngs_modulus_gpa": 148.993, "mean_coordination": 5.676, "mean_bond_length_angstrom": 2.034, "formation_energy_ev_per_atom": -3.513, "static_dielectric_constant": 15.72, "refractive_index": 1.977, "tauc_gap_ev": 4.148, "bulk_modulus_gpa": 128.676, "shear_modulus_gpa": 56.997, "electronic_dielectric_constant": 3.793, "hse06_gap_between_levels_at_gamma_ev": 4.411, "failures": [], "structure_from_the_learned_potential": {"cubic_cell_side_angstrom": 10.497, "positions_angstrom": {"Al": [[3.821, 4.701, 2.409], [8.465, 0.952, 8.297], [10.014, 2.317, 5.854], [7.681, 3.836, 6.59], [5.736, 0.032, 8.584], [10.075, 5.634, 5.904], [10.323, 1.503, 3.14], [0.389, 9.135, 2.063], [6.224, 4.995, 0.32], [1.119, 3.769, 1.878], [9.874, 9.256, 9.514], [5.328, 3.88, 5.266], [1.837, 3.979, 7.329], [6.177, 6.229, 3.184], [4.121, 1.439, 7.006], [7.658, 1.073, 0.682]], "Hf": [[3.56, 2.803, 9.808], [1.848, 10.262, 4.809], [6.489, 8.404, 0.212], [1.531, 5.622, 10.222], [1.677, 7.803, 7.677], [9.7, 5.986, 2.792], [9.117, 4.134, 9.743]], "O": [[0.341, 6.073, 4.377], [2.745, 0.496, 6.42], [8.136, 4.705, 8.127], [0.272, 10.232, 3.461], [9.171, 1.363, 1.674], [5.447, 5.219, 1.848], [3.255, 8.766, 4.458], [3.142, 0.932, 3.629], [4.426, 3.049, 3.07], [2.269, 4.152, 3.314], [3.266, 6.474, 2.692], [0.453, 2.8, 7.376], [9.015, 1.696, 4.388], [2.306, 7.346, 9.649], [8.082, 10.124, 7.099], [9.989, 3.799, 2.726], [2.043, 9.673, 8.395], [2.686, 4.641, 8.798], [4.873, 5.292, 4.317], [0.431, 3.485, 0.015], [10.185, 5.836, 9.512], [2.841, 4.135, 0.891], [5.41, 0.038, 6.801], [8.784, 2.129, 9.883], [2.727, 4.082, 5.79], [5.926, 4.395, 6.839], [9.308, 4.075, 5.75], [1.072, 1.906, 1.845], [6.297, 6.495, 9.861], [1.19, 8.502, 5.807], [4.723, 1.438, 8.721], [5.032, 9.168, 9.403], [7.798, 5.496, 3.436], [1.814, 1.321, 9.802], [3.96, 1.261, 0.802], [5.165, 4.052, 9.782], [6.23, 7.297, 7.275], [3.469, 7.059, 6.813], [5.761, 0.191, 3.583], [8.215, 2.159, 7.018], [6.907, 7.475, 1.955], [0.224, 9.841, 0.459], [10.226, 8.238, 8.122], [5.554, 7.816, 3.91], [4.75, 8.952, 1.472], [10.094, 0.419, 8.837], [8.309, 8.497, 9.825], [8.943, 6.91, 6.179], [6.493, 2.034, 1.648], [6.902, 3.157, 4.914], [9.793, 7.861, 2.342], [7.851, 9.406, 4.407], [2.154, 8.911, 1.915], [1.037, 5.698, 6.938], [2.801, 2.44, 7.828], [7.165, 0.462, 9.482], [7.276, 9.95, 1.4], [0.8, 5.601, 1.568], [1.022, 2.101, 4.581], [4.496, 2.336, 5.547], [7.886, 4.539, 0.711], [0.217, 0.487, 6.29]], "Ti": [[3.666, 8.218, 2.743], [4.799, 1.397, 2.408], [1.376, 0.942, 7.8], [6.752, 9.157, 3.029], [2.816, 2.682, 4.378], [0.133, 1.55, 0.205]], "Y": [[5.034, 8.438, 5.986], [7.901, 3.298, 2.941], [9.497, 9.021, 5.867], [8.203, 6.952, 8.205], [2.997, 9.753, 10.442], [7.098, 0.873, 5.387], [2.508, 6.059, 4.874], [4.904, 5.786, 8.155]]}}, "structure_relaxed_by_dft": {"cubic_cell_side_angstrom": 10.47, "positions_angstrom": {"Al": [[3.816, 4.682, 2.401], [8.439, 0.961, 8.295], [9.975, 2.308, 5.847], [7.65, 3.827, 6.57], [5.743, 0.012, 8.54], [10.044, 5.617, 5.879], [10.293, 1.544, 3.132], [0.382, 9.128, 2.064], [6.228, 4.967, 0.316], [1.126, 3.761, 1.871], [9.852, 9.229, 9.488], [5.289, 3.878, 5.267], [1.84, 3.977, 7.3], [6.156, 6.204, 3.179], [4.113, 1.424, 6.984], [7.629, 1.068, 0.694]], "Hf": [[3.562, 2.784, 9.769], [1.837, 10.228, 4.789], [6.461, 8.378, 0.211], [1.552, 5.608, 10.202], [1.671, 7.779, 7.65], [9.662, 5.961, 2.774], [9.118, 4.136, 9.701]], "O": [[0.342, 6.043, 4.356], [2.727, 0.498, 6.397], [8.115, 4.697, 8.099], [0.262, 10.233, 3.453], [9.158, 1.353, 1.654], [5.45, 5.174, 1.846], [3.241, 8.727, 4.453], [3.137, 0.924, 3.622], [4.398, 3.038, 3.066], [2.258, 4.145, 3.307], [3.27, 6.455, 2.652], [0.455, 2.799, 7.361], [8.978, 1.694, 4.378], [2.329, 7.335, 9.624], [8.017, 10.096, 7.117], [9.968, 3.755, 2.724], [2.039, 9.648, 8.354], [2.685, 4.624, 8.774], [4.859, 5.285, 4.302], [0.451, 3.477, 0.012], [10.187, 5.838, 9.471], [2.844, 4.125, 0.886], [5.379, 0.032, 6.769], [8.781, 2.132, 9.847], [2.762, 4.09, 5.775], [5.896, 4.372, 6.841], [9.279, 4.06, 5.727], [1.087, 1.901, 1.836], [6.275, 6.474, 9.842], [1.177, 8.473, 5.786], [4.721, 1.418, 8.693], [5.02, 9.131, 9.356], [7.775, 5.481, 3.447], [1.815, 1.326, 9.757], [3.943, 1.254, 0.795], [5.169, 4.023, 9.755], [6.21, 7.265, 7.246], [3.456, 7.048, 6.797], [5.729, 0.171, 3.576], [8.194, 2.153, 7.004], [6.878, 7.443, 1.948], [0.253, 9.806, 0.446], [10.195, 8.216, 8.096], [5.533, 7.787, 3.89], [4.736, 8.934, 1.45], [10.071, 0.414, 8.811], [8.283, 8.484, 9.808], [8.916, 6.892, 6.157], [6.466, 2.031, 1.653], [6.871, 3.16, 4.915], [9.762, 7.849, 2.358], [7.806, 9.382, 4.428], [2.142, 8.899, 1.935], [1.035, 5.681, 6.915], [2.804, 2.438, 7.795], [7.138, 0.478, 9.481], [7.255, 9.919, 1.408], [0.79, 5.582, 1.565], [1.017, 2.109, 4.571], [4.496, 2.31, 5.524], [7.901, 4.545, 0.713], [0.202, 0.494, 6.271]], "Ti": [[3.664, 8.2, 2.732], [4.766, 1.379, 2.406], [1.376, 0.947, 7.779], [6.738, 9.123, 3.027], [2.811, 2.679, 4.37], [0.134, 1.552, 0.202]], "Y": [[5.028, 8.416, 5.959], [7.86, 3.292, 2.947], [9.456, 9.003, 5.868], [8.172, 6.94, 8.184], [2.978, 9.711, 10.404], [7.056, 0.877, 5.374], [2.506, 6.076, 4.851], [4.871, 5.775, 8.142]]}}, "run_times": ["melt and quench on the learned potential PET-MAD-S 1.6 (with VASP's single points, to correct its pressure), 6 runs (99 to 104 atoms): 4,657 to 6,939 s each on 4 vCPUs (AMD EPYC).", "r²SCAN+rVV10 relaxation in VASP, 6 runs (99 to 104 atoms): 278 to 752 s each on 16 vCPUs (AMD EPYC).", "r²SCAN response to a field in VASP, 4 runs (99 to 104 atoms): 828 to 2,188 s each on 16 vCPUs (AMD EPYC, Intel Xeon).", "r²SCAN+rVV10 force constants in VASP, 4 runs (99 to 104 atoms): 755 to 1,021 s each on 16 vCPUs (AMD EPYC, Intel Xeon).", "r²SCAN+rVV10 elastic constants in VASP, 6 runs (99 to 104 atoms): 780 to 1,840 s each on 16 vCPUs (AMD EPYC, Intel Xeon).", "HSE06 levels in VASP, 4 runs (99 to 104 atoms): 173 to 310 s each on 16 vCPUs (Intel Xeon).", "r²SCAN optical spectrum in VASP, 4 runs (99 to 104 atoms): 532 to 766 s each on 16 vCPUs (AMD EPYC)."]}